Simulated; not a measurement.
{"series": "Core levels after adsorption of aromatic rings on bare α-Al₂O₃(0001)", "what_changes": "the ring", "about": "These values are gathered from the members' own records, and the series may have further members that aren't given here. A pair of members is compared in the methods that have both. The methods disagree on it if two put it in opposite orders, each by more than any stated margin, and it's otherwise too close to tell if one is within that margin. Signs are counted likewise. A percentage is null where the mean size is within the margin. Agreement between methods doesn't show that they're right.", "quantities": [{"quantity": "C 1s binding energy from the clean face's vacuum level, in eV", "methods_and_checks": ["Plane-wave PAW DFT in VASP 6.6.1, as the difference of total energies with and without a core hole, corrected on a surface for the hole's periodic images. Each functional takes the same structure, which r²SCAN+rVV10 in our DFT code relaxed, mostly from a learned potential's proposal. Each element's binding energies are tied to one measured line, so the functionals' agreement on their size shows little, and it's their changes between members that test them. The runs have a frozen core, and on our test molecules r²SCAN's 2p shifts of Al, Si, P and S were on average 6 to 7% larger than all-electron PySCF's, by up to 0.6 eV, and some metals' were off by as large a share or more. A small shift whose initial- and final-state parts nearly cancel can be off by a larger one. A member with unlike atoms of an element gives the sort that its note names. Unless the quantity names an element, that atom can be of another element from one member to the next, as the one that binds comes first. Outside metals each face has its own zero, its vacuum level, so a change of binding energy between faces includes that of their potentials, and spectra wouldn't show it as it stands. Members can differ in their site and coverage, and their own records have the known errors."], "members": [{"member": "C6H6", "note": "1s of C in C6H6, bonded to H and 2 C, and to Al of the surface", "r²SCAN": 290.57, "HSE06": 290.62, "PBEsol": 290.62}, {"member": "pyridine", "note": "1s of C in pyridine, bonded to H, N and C; its own record has a doubt. Its energy was slow to settle, probably as electrons drifted into a level that the hole pulls down, so every functional's value may include some or all of that transfer. Its values, but for PBEsol's, are from a second start, which stops sooner, with less transfer of electrons, and where a transfer is real the first may be the better.", "HSE06": 292.05}, {"member": "pyrrole", "note": "1s of C in pyrrole, bonded to H and 2 C, and to Al of the surface", "r²SCAN": 290.29, "HSE06": 290.33, "PBEsol": 290.35}, {"member": "thiophene", "note": "1s of C in thiophene, bonded to H and 2 C, and to Al of the surface; its sort is unchecked against measurements", "r²SCAN": 290.73, "HSE06": 290.78, "PBEsol": 290.76}, {"member": "benzotriazole", "note": "1s of C in benzotriazole, bonded to N and 2 C; the mean of 1 at 290.91 and 1 at 291.30 in r²SCAN; its sort is unchecked against measurements", "r²SCAN": 291.1, "HSE06": 291.2, "PBEsol": 291.17}]}, {"quantity": "shift of the named atom's line from the free molecule's, in eV", "methods_and_checks": ["Plane-wave PAW DFT in VASP 6.6.1, as the difference of total energies with and without a core hole, corrected on a surface for the hole's periodic images. Each functional takes the same structure, which r²SCAN+rVV10 in our DFT code relaxed, mostly from a learned potential's proposal. Each element's binding energies are tied to one measured line, so the functionals' agreement on their size shows little, and it's their changes between members that test them. The runs have a frozen core, and on our test molecules r²SCAN's 2p shifts of Al, Si, P and S were on average 6 to 7% larger than all-electron PySCF's, by up to 0.6 eV, and some metals' were off by as large a share or more. A small shift whose initial- and final-state parts nearly cancel can be off by a larger one. A member with unlike atoms of an element gives the sort that its note names. Unless the quantity names an element, that atom can be of another element from one member to the next, as the one that binds comes first. Outside metals each face has its own zero, its vacuum level, so a change of binding energy between faces includes that of their potentials, and spectra wouldn't show it as it stands. Members can differ in their site and coverage, and their own records have the known errors."], "members": [{"member": "C6H6", "note": "1s of C in C6H6, bonded to H and 2 C, and to Al of the surface; counted from free C6H6's C bonded to H and 2 C", "r²SCAN": 0.25, "HSE06": 0.26, "PBEsol": 0.21}, {"member": "pyridine", "note": "1s of N in pyridine, bonded to 2 C, and to Al of the surface; counted from free pyridine's N bonded to 2 C; its own record has a doubt. Its energy was slow to settle, probably as electrons drifted into a level that the hole pulls down, so every functional's value may include some or all of that transfer. Its values, but for PBEsol's, are from a second start, which stops sooner, with less transfer of electrons, and where a transfer is real the first may be the better.", "HSE06": 1.43}, {"member": "pyrrole", "note": "1s of C in pyrrole, bonded to H and 2 C, and to Al of the surface; counted from free pyrrole's C bonded to H and 2 C", "r²SCAN": 0.4, "HSE06": 0.4, "PBEsol": 0.37}, {"member": "thiophene", "note": "1s of C in thiophene, bonded to H and 2 C, and to Al of the surface; counted from free thiophene's C bonded to H and 2 C; its sort is unchecked against measurements", "r²SCAN": 0.28, "HSE06": 0.29, "PBEsol": 0.24}, {"member": "benzotriazole", "note": "1s of N in benzotriazole, bonded to 2 N, and to Al of the surface; counted from free benzotriazole's N bonded to 2 N; its sort is unchecked against measurements", "r²SCAN": 0.16, "HSE06": 0.13, "PBEsol": 0.16}]}, {"quantity": "shift from the substrate's own line, of a surface atom that the species has changed, in eV", "methods_and_checks": ["Plane-wave PAW DFT in VASP 6.6.1, as the difference of total energies with and without a core hole, corrected on a surface for the hole's periodic images. Each functional takes the same structure, which r²SCAN+rVV10 in our DFT code relaxed, mostly from a learned potential's proposal. Each element's binding energies are tied to one measured line, so the functionals' agreement on their size shows little, and it's their changes between members that test them. The runs have a frozen core, and on our test molecules r²SCAN's 2p shifts of Al, Si, P and S were on average 6 to 7% larger than all-electron PySCF's, by up to 0.6 eV, and some metals' were off by as large a share or more. A small shift whose initial- and final-state parts nearly cancel can be off by a larger one. A member with unlike atoms of an element gives the sort that its note names. Unless the quantity names an element, that atom can be of another element from one member to the next, as the one that binds comes first. Outside metals each face has its own zero, its vacuum level, so a change of binding energy between faces includes that of their potentials, and spectra wouldn't show it as it stands. Members can differ in their site and coverage, and their own records have the known errors."], "members": [{"member": "C6H6", "note": "2p3/2 of surface Al bonded to 3 O, and to C of the species", "r²SCAN": -0.14, "HSE06": -0.09, "PBEsol": -0.03}, {"member": "pyridine", "note": "2p3/2 of surface Al bonded to 3 O, and to N of the species", "r²SCAN": -0.53, "HSE06": -0.47, "PBEsol": -0.39}, {"member": "pyrrole", "note": "2p3/2 of surface Al bonded to 3 O, and to C of the species", "r²SCAN": -0.37, "HSE06": -0.32, "PBEsol": -0.24}, {"member": "thiophene", "note": "2p3/2 of surface Al bonded to 3 O, and to C of the species; its sort is unchecked against measurements", "r²SCAN": -0.18, "HSE06": -0.13, "PBEsol": -0.07}, {"member": "benzotriazole", "note": "2p3/2 of surface Al bonded to 3 O, and to N of the species; its sort is unchecked against measurements", "r²SCAN": -0.39, "HSE06": -0.33, "PBEsol": -0.27}], "agreement": {"margin": 0.1, "all methods": {"on_each_member's_sign": {"agree": 3, "disagree": 0, "too_close_to_tell": 2}, "on_each_pair's_order": {"agree": 8, "disagree": 0, "too_close_to_tell": 2}}, "HSE06 against r²SCAN": {"on_each_member's_sign": {"agree": 4, "disagree": 0, "too_close_to_tell": 1}, "on_each_pair's_order": {"agree": 8, "disagree": 0, "too_close_to_tell": 2}, "mean_difference": 0.054, "mean_absolute_difference_as_percent_of_the_mean_size": 16.8, "mean_absolute_difference_in_changes_between_members_as_percent_of_their_mean_size": 3.0}, "PBEsol against r²SCAN": {"on_each_member's_sign": {"agree": 3, "disagree": 0, "too_close_to_tell": 2}, "on_each_pair's_order": {"agree": 8, "disagree": 0, "too_close_to_tell": 2}, "mean_difference": 0.122, "mean_absolute_difference_as_percent_of_the_mean_size": 37.9, "mean_absolute_difference_in_changes_between_members_as_percent_of_their_mean_size": 8.1}}}, {"quantity": "N 1s binding energy from the clean face's vacuum level, in eV", "methods_and_checks": ["Plane-wave PAW DFT in VASP 6.6.1, as the difference of total energies with and without a core hole, corrected on a surface for the hole's periodic images. Each functional takes the same structure, which r²SCAN+rVV10 in our DFT code relaxed, mostly from a learned potential's proposal. Each element's binding energies are tied to one measured line, so the functionals' agreement on their size shows little, and it's their changes between members that test them. The runs have a frozen core, and on our test molecules r²SCAN's 2p shifts of Al, Si, P and S were on average 6 to 7% larger than all-electron PySCF's, by up to 0.6 eV, and some metals' were off by as large a share or more. A small shift whose initial- and final-state parts nearly cancel can be off by a larger one. A member with unlike atoms of an element gives the sort that its note names. Unless the quantity names an element, that atom can be of another element from one member to the next, as the one that binds comes first. Outside metals each face has its own zero, its vacuum level, so a change of binding energy between faces includes that of their potentials, and spectra wouldn't show it as it stands. Members can differ in their site and coverage, and their own records have the known errors."], "members": [{"member": "pyridine", "note": "1s of N in pyridine, bonded to 2 C, and to Al of the surface; its own record has a doubt. Its energy was slow to settle, probably as electrons drifted into a level that the hole pulls down, so every functional's value may include some or all of that transfer. Its values, but for PBEsol's, are from a second start, which stops sooner, with less transfer of electrons, and where a transfer is real the first may be the better.", "HSE06": 406.04}, {"member": "pyrrole", "note": "1s of N in pyrrole, bonded to H and 2 C", "r²SCAN": 405.88, "HSE06": 405.92, "PBEsol": 405.9}, {"member": "benzotriazole", "note": "1s of N in benzotriazole, bonded to 2 N, and to Al of the surface; its sort is unchecked against measurements", "r²SCAN": 406.32, "HSE06": 406.43, "PBEsol": 406.39}]}]}